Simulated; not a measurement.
{"what": "Modifying a surface, as before an etch: added HF, on hydroxylated monoclinic HfO₂(001), with 7.6 bridging OH per nm²", "coverage": "8 HF molecules in the cell, which is 7.6 per nm², or 2 for each (1×1) cell of the unreconstructed face", "series": "The coverage changes, through 1, 2, 4, 6 and 8 in the cell.", "method": "Plane-wave PAW DFT in our DFT code, with a smooth cutoff centred on 570 eV, a Γ-centred 2×2 mesh, a dipole correction, and Gaussian smearing of 0.02 eV, extrapolated to zero. Slabs and gases were relaxed in r²SCAN+rVV10. RPBE, rev-vdW-DF2 and HSE06 are single points on the r²SCAN+rVV10 structures and lattice, and of those only rev-vdW-DF2 has dispersion. The cell keeps the untreated lattice, so a modified layer can be strained. Energies have no zero-point, thermal or spin–orbit terms, and none is a barrier. Each slab's energy had a search for lower electronic states, spin-polarised ones included (a lighter one in HSE06). Each gas is the lowest of a few shapes, in each functional's own lowest spin, which needn't be the measured ground state.", "starting_surface": "Hf₃₂H₁₆O₇₂, over 105.5 Å². The slab was cut from the bulk crystal, with 4 trilayers, of which the lowest is held. Water was split on it, at places that were sought with the learned potential PET-MAD and ranked in r²SCAN+rVV10. Its back has the same ending, which is held too.", "search": "Basin hopping with short anneals, on the learned potentials PET-MAD-XS and PET-MAD-S (1.6), which have no spin, tried 19,256 structures, with the added atoms on the surface, in its bonds and beneath it. From the lowest, 200 more were tried on another learned potential. The lowest structures on like materials and with other added elements were also tried here, first on a learned potential. The surface's own atoms could move, but none was added or lost. A structure didn't count if a molecule had come off (but for a hydride that hydrogen bonds hold), if two like added atoms had bonded, if one lay among the held atoms, or if it stood over 6 Å above the starting top. DFT calculated 19 of them and relaxed 10, with PET-MAD-S choosing the optimiser's steps. The lowest in this cell needn't be the real surface's form, nor one that it can reach.", "known_errors": "This surface's values haven't been checked against measurements. On elemental metals, r²SCAN+rVV10 overbound 14 measured adatoms by a mean 12% of their bonds (0.41 eV), and RPBE erred by 5%. Against nine measured enthalpies of reactions among main-group gases, the bare electronic energies were off by a mean 2% (0.16 eV) in r²SCAN+rVV10, 8% in RPBE, 5% in rev-vdW-DF2 and 2% in HSE06. Against four of tungsten's fluorides, which also lack spin–orbit coupling, r²SCAN+rVV10 overbound by a mean 7% (0.9 eV). Removal energies haven't been checked against measurements, and aren't etch rates. They can jump by several eV between coverages, with how well the hole heals. Of about 1,600 whose remaining atoms another calculation also reached, a fifth were over 10% lower with the rest in its lowest known form. RPBE's removal energies can be far below the others'. In one test each on Si, TiN and HfO₂, relaxing the slabs in RPBE at its own volume raised them by 1, 5 and 19% (up to 0.65 eV), which closed under a fifth of that difference. A second search, twice as hard and from another seed, ended over 0.05 eV a cell above or below the first in 3 of 78 plain overlayers, and in 33 of 76 rebuilt layers. Those 33 differed by a median 3% of the mean reaction energy (0.04 eV), and four by over 10%. On the same structures and one k-point, VASP differed from our DFT code by a mean 0.7% in both 173 reaction energies (0.01 eV) and 100 removal energies (0.03 eV). Lower structures can still have been missed. A rebuilt layer's shift of levels depends on the structure that its search ended in, which all the methods share. In 76 such layers a second search moved it by a mean 22% (0.24 eV) in r²SCAN+rVV10, and by up to 2 eV, with a change of sign. It moved 78 plain overlayers' shifts by a mean 4%, and seven of those by 0.05 to 0.5 eV.", "lowest_structure_in_r²SCAN+rVV10": "Back bonds broken in the cell: 4 (2 of them to the starting surface's bridging OH, NHₓ or F). Added atoms that lie beneath a neighbour, other than H on N, O or a halogen: 0. Still whole: 0 of the 8 HF. Formed, and still on the surface: 4 H₂O (4 bonded to an atom of the surface).", "reaction_energies_eV (negative is downhill)": [{"reaction": "HF(g) → HF(surface, split or whole)", "mean_from_the_starting_surface": {"r²SCAN+rVV10": -1.54, "RPBE": -0.73, "rev-vdW-DF2": -1.29, "HSE06": -1.18}, "methods_on_its_sign": "they agree", "mean_from_6_to_8_in_the_cell": {"r²SCAN+rVV10": -1.31, "RPBE": -0.51, "rev-vdW-DF2": -1.08, "HSE06": -0.9}}], "taking_off_an_atom": {"about": "The energy to take one atom of the surface into the gas, alone or with ligands from within 5 Å. PET-MAD-S ranked up to 12 unlike atoms that have enough within that reach, mostly with only their own and the nearest others, and DFT relaxed what the easiest of those left behind. That had no further search, so each value is an upper bound on its reaction's energy in this cell. A lone atom was taken from a modified site. Bonds and moves are net changes, since a like atom can drop into the hole. Only these products were tried.", "from_this_surface": [{"leaves_as": "HfF₄(g)", "its_unpaired_electrons_in_r²SCAN+rVV10": 0, "energy_eV": {"r²SCAN+rVV10": 6.2, "RPBE": 1.48, "rev-vdW-DF2": 4.84, "HSE06": 4.27}, "methods_on_the_sign": "they agree", "bonds_cut": {"Hf–F": 5, "Hf–O": 6}, "its_ligands": "It had 1 of its 4 ligands, and took 3 from other atoms.", "atoms_tried": 3, "largest_move_of_the_rest_Å": 2.09}, {"leaves_as": "H₂O(g)", "its_unpaired_electrons_in_r²SCAN+rVV10": 0, "energy_eV": {"r²SCAN+rVV10": 1.07, "RPBE": 0.12, "rev-vdW-DF2": 0.87, "HSE06": 0.62}, "methods_on_the_sign": "they agree", "bonds_cut": {"Hf–O": 1}, "its_ligands": "It had 2 of its 2 ligands already.", "atoms_tried": 8, "largest_move_of_the_rest_Å": 0.38}]}, "the_modified_layer": {"about": "All in r²SCAN+rVV10, as means over each group. For the surface's own atoms, two numbers are the values before and after the modification. Bonds are judged by distance. A back bond joins two of the starting surface's atoms, other than H and terminal groups, and counts as broken once it's 25% longer or another atom has gone into it. ICOHP (more negative for a stronger covalent bond, and not a bond energy) and the bond order ICOBI come from our DFT code's own, still provisional projection, and compare only between bonds of the same elements. Bader's charges are left out where their basins are in doubt. Löwdin's depend on the projection, and show only trends.", "added_atoms": [{"atoms": "4 F, bonded to 2 Hf", "height_over_those_Å": 0.51, "Bader_charge_e": -0.77, "Löwdin_charge_e": -0.43, "F–Hf": {"length_Å": 2.082, "range_Å": [2.05, 2.13], "ICOHP_eV": -4.29, "ICOBI": 0.42}}, {"atoms": "4 F, bonded to 1 Hf", "height_over_those_Å": 1.87, "Bader_charge_e": -0.78, "Löwdin_charge_e": -0.53, "F–Hf": {"length_Å": 2.05, "ICOHP_eV": -4.98, "ICOBI": 0.53}}, {"atoms": "8 H, bonded to 1 O", "height_over_those_Å": 0.28, "Bader_charge_e": 0.63, "Löwdin_charge_e": 0.41, "H–O": {"length_Å": 0.976, "ICOHP_eV": -9.17, "ICOBI": 0.74}}], "lowest_and_highest_added_atom_over_the_starting_top_Å": [-1.99, 0.33], "mean_distance_to_the_nearest_like_added_atom_Å": {"H": 1.98, "F": 3.1}, "the_surface's_atoms": [{"atoms": "6 Hf, bonded to 1 F of the added atoms", "rise_Å": -0.08, "Bader_charge_e": [2.71, 2.77], "change_of_Löwdin_charge_e": 0.03, "back_bonds_an_atom": {"before": 6.7, "kept": 6.7}, "kept_back_bonds": {"to": "O", "length_Å": [2.14, 2.168], "ICOHP_eV": [-4.55, -4.2], "ICOBI": [0.555, 0.489]}}, {"atoms": "2 Hf, bonded to 3 F of the added atoms", "rise_Å": -0.03, "Bader_charge_e": [2.69, 2.8], "change_of_Löwdin_charge_e": 0.1, "back_bonds_an_atom": {"before": 6.0, "kept": 4.0, "broken": 2.0}, "kept_back_bonds": {"to": "O", "length_Å": [2.112, 2.111], "ICOHP_eV": [-4.71, -4.73], "ICOBI": [0.563, 0.552]}}, {"atoms": "4 O, bonded to 1 H of the added atoms", "rise_Å": 0.62, "Bader_charge_e": [-1.31, -1.27], "change_of_Löwdin_charge_e": 0.04, "back_bonds_an_atom": {"before": 2.0, "kept": 1.5, "broken": 0.5}, "kept_back_bonds": {"to": "Hf", "length_Å": [2.05, 2.221], "ICOHP_eV": [-5.84, -3.68], "ICOBI": [0.758, 0.419]}}, {"atoms": "2 O, bonded to 2 H of the added atoms", "rise_Å": 0.89, "Bader_charge_e": [-1.28, -1.23], "change_of_Löwdin_charge_e": 0.05, "back_bonds_an_atom": {"before": 2.0, "kept": 1.0, "broken": 1.0}, "kept_back_bonds": {"to": "Hf", "length_Å": [2.011, 2.375], "ICOHP_eV": [-6.31, -2.59], "ICOBI": [0.815, 0.317]}}], "broken_back_bonds_in_the_cell": 4}, "levels_eV": {"about": "The edges are the highest filled and lowest empty levels on the mesh, from the vacuum over the top face. The whole slab's are often states of its untreated back. They are a thin slab's, which may be surface states, and aren't the bulk's ionisation energy or electron affinity.", "edges": {"r²SCAN+rVV10": {"before": {"whole_slab": [-7.09, -2.26]}, "after": {"whole_slab": [-6.79, -2.04]}}, "HSE06": {"before": {"whole_slab": [-7.82, -1.85]}, "after": {"whole_slab": [-7.54, -1.64]}}}, "rise_of_the_vacuum_level_over_the_held_atoms'_potential": {"r²SCAN+rVV10": -0.3, "RPBE": -0.26, "rev-vdW-DF2": -0.31, "HSE06": -0.29}}, "other_structures": {"others_that_r²SCAN+rVV10_relaxed_to_within_0.01_to_0.2_eV_a_cell": 2, "some_with_other_sites_or_bonds (which needn't be the next lowest)": [{"r²SCAN+rVV10_energy_above_this_one_eV_a_cell": 0.36, "added_atoms": "8 H bonded to 1 O; 5 F bonded to 2 Hf; 3 F bonded to 1 Hf. Broken bonds of the surface's own: 5."}, {"r²SCAN+rVV10_energy_above_this_one_eV_a_cell": 2.48, "added_atoms": "4 F bonded to 1 H; 4 F bonded to 1 Hf; 4 H bonded to 1 F; 4 H bonded to 1 O. Broken bonds of the surface's own: 0."}]}, "structure": {"about": "Relaxed in r²SCAN+rVV10, in Cartesian Å, and without its 64 deepest atoms.", "cell": [[10.179, 0.0, 0.0], [0.0, 10.368, 0.0], [0.0, 0.0, 31.0]], "added": ["H 5.53 1.85 13.81", "H 0.44 1.85 13.81", "H 0.06 7.44 13.72", "H 5.15 7.44 13.72", "F 9.64 5.89 13.66", "F 4.55 5.89 13.66", "H 7.41 6.57 13.65", "H 2.32 6.57 13.65", "F 9.80 0.36 13.62", "F 4.72 0.36 13.62", "H 9.97 3.20 13.48", "H 4.88 3.20 13.48", "F 7.46 1.20 12.72", "F 2.38 1.20 12.72", "F 0.70 9.80 11.49", "F 5.79 9.80 11.49"], "others": ["H 2.73 3.76 13.75", "H 7.82 3.76 13.75", "H 0.19 9.03 13.74", "H 5.28 9.03 13.74", "H 7.78 9.07 13.69", "H 2.69 9.07 13.69", "O 0.66 2.78 13.61", "O 5.75 2.78 13.61", "O 0.68 8.20 13.59", "O 5.77 8.20 13.59", "O 3.09 3.72 12.86", "O 8.18 3.72 12.86", "O 8.09 8.95 12.79", "O 3.00 8.95 12.79", "O 7.32 6.36 12.71", "O 2.23 6.36 12.71", "H 1.18 5.17 12.34", "H 6.27 5.17 12.34", "Hf 8.97 5.42 11.78", "Hf 3.88 5.42 11.78", "Hf 8.97 0.21 11.76", "Hf 3.88 0.21 11.76", "O 0.70 4.59 11.71", "O 5.79 4.59 11.71", "Hf 6.76 2.77 11.46", "Hf 1.67 2.77 11.46", "Hf 6.76 7.97 11.41", "Hf 1.67 7.97 11.41", "O 10.07 1.84 11.19", "O 4.98 1.84 11.19", "O 10.05 7.07 11.18", "O 4.96 7.07 11.18", "O 8.34 3.95 10.40", "O 3.25 3.95 10.40", "O 8.34 9.14 10.37", "O 3.25 9.14 10.37", "O 2.70 6.45 10.25", "O 7.79 6.45 10.25", "O 7.81 1.26 10.24", "O 2.72 1.26 10.24", "O 0.99 3.33 9.45", "O 6.08 3.32 9.45", "O 1.01 8.49 9.38", "O 6.10 8.49 9.38", "Hf 9.38 2.39 9.23", "Hf 4.29 2.39 9.23", "Hf 9.38 7.58 9.21", "Hf 4.30 7.58 9.21", "Hf 2.07 4.94 8.83", "Hf 7.16 4.94 8.83", "Hf 2.08 10.14 8.79", "Hf 7.17 10.14 8.79", "O 5.40 5.96 8.59", "O 0.31 5.96 8.59", "O 0.32 0.79 8.57", "O 5.41 0.79 8.57"]}, "run_times": ["r²SCAN+rVV10 relaxation of the starting surface in our DFT code, with other functionals' single points (120 atoms): 681 s on 16 vCPUs (AMD EPYC).", "r²SCAN+rVV10 relaxations of a gas in our DFT code, with other functionals' single points, 3 runs (2 to 5 atoms): 202 to 1,851 s each on 8 vCPUs (AMD EPYC).", "r²SCAN+rVV10 relaxations with the treatment undone, in our DFT code (120 atoms): 174 s on 16 vCPUs (Intel Xeon).", "HSE06 single points in our DFT code, from r²SCAN+rVV10's states, 2 runs (120 to 136 atoms): 62 to 119 s each on one H200.", "basin hopping on the learned potentials PET-MAD-XS and PET-MAD-S (1.6), 2 runs (136 atoms): 3,628 to 4,157 s each on 16 vCPUs (AMD EPYC).", "random changes to structures, with no calculation: 10 s on 4 vCPUs (AMD EPYC).", "relaxations with a learned potential, and not DFT, 4 runs (136 atoms): 1 to 40 s each on one shared H100.", "r²SCAN+rVV10 relaxations of a coverage's candidates in our DFT code, with other functionals' single points (136 atoms): 2,728 s on 16 vCPUs (AMD EPYC).", "r²SCAN+rVV10 relaxations of the surfaces that products leave behind, in our DFT code, with other functionals' single points (131 atoms): 1,561 s on 16 vCPUs (AMD EPYC)."]}